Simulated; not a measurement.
{"formula": "KBe2AlF8", "space_group": "R-3m", "property": "orbital make-up of the electronic states", "method": {"name": "r²SCAN, with Löwdin's projections of the states", "program": "our DFT code", "known_error": "In our tests on 61 crystals, our DFT code and VASP agreed within 0.05 eV on a centre and 1 point on a share nine times in ten, but another choice of orbitals often changes a share by 10 to 60% of itself, and typically moves a centre by 0.1 eV, or by 0.3 for an early metal's d and 0.7 for a metal's p."}, "notes": ["Our DFT code projects the states on free atoms' orbitals, made orthogonal by Löwdin's method, and our own script averages over energy, so counts and shares are approximate.", "A shell's centre is the mean energy of the middle 80% of its filled states, over all its element's atoms, and its marks are the means around their 10% and 90% points. Its count includes its share of the bonds, so a formally empty shell has one too.", "What a shell has below the lowest energy that is counted, as in the 2s bands of N, O and F, is left out, so its count can be short.", "Energies are from the valence-band top, and states are counted down to −12 eV, or −17 for K 3p. A shell may have gaps between its marks, so its centre is a mean and needn't be a level. Weight in a distant band can pull a mark far out, and the centre too.", "The shares of the highest filled and the lowest empty state are means over any states that are degenerate with them. Those within 0.3 eV can differ, since a flatter band nearby can outweigh that state.", "The remaining notes are on the crystal's structure and ground state.", "The gap of a halide in r²SCAN is typically 25 to 35% too narrow, by our tests."], "caution": "Some of these results are doubtful; see the notes after them.", "structure": {"cell": {"a": 5.012, "c": 22.678}, "sites": [["K", "3a", 0, 0, 0], ["Be", "6c", 0, 0, 0.2391], ["Al", "3b", 0, 0, 0.5], ["F", "6c", 0, 0, 0.3044], ["F", "18h", 0.1666, 0.8334, 0.4534]], "relaxed_in": "r²SCAN", "starting_structure": "a calculated one from the Alexandria database"}, "values": {"filled_shells": {"K 3p": {"electrons_per_atom": 6.0, "centre_eV": -9.7, "lower_mark_eV": -9.8, "upper_mark_eV": -9.6}, "Al 3p": {"electrons_per_atom": 0.5, "centre_eV": -4.4, "lower_mark_eV": -5.3, "upper_mark_eV": -2.2}, "F 2p": {"electrons_per_atom": 5.7, "centre_eV": -2.19, "lower_mark_eV": -4.9, "upper_mark_eV": -0.3}}, "shares_within_0.3_eV_of_the_valence_band_top_percent": {"F 2p": 98, "the rest": 2}, "shares_within_0.3_eV_of_the_conduction_band_bottom_percent": {"Al 3p": 1, "F 2p": 1, "the rest": 98}, "shares_of_the_highest_filled_state_percent": {"F 2p": 98, "the rest": 2}, "shares_of_the_lowest_empty_state_percent": {"the rest": 100}}, "ground_state": {"method": "r²SCAN", "program": "our DFT code", "energy_above_hull_meV_per_atom": 38, "magnetic_order": "none"}, "notes_on_the_results": {"notes": ["The highest energy at which K 3p holds most of the states is −9.61 eV, and the next band begins 2.85 eV above that.", "The rest of the states lies in shells that aren't named, such as most elements' outer s, or in no orbital, as between the atoms. At the conduction-band bottom it is so large that the named shells are a poor description. Most metals' empty p shells aren't projected on, so their neighbours' counts and shares take in part of that weight."]}, "run_times": {"this_property": ["Our DFT code, r²SCAN single point with density of states (12 atoms, 6×6×6 k-mesh, 13×13×13 k-mesh for the density of states): 15 s on 16 vCPUs (Intel Xeon)."]}}